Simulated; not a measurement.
{"formula": "Zr4CoAl", "space_group": "I422", "property": "relaxed structure and formation energy", "method": {"name": "r²SCAN", "program": "dft", "known_error": "On magnetic metals in our tests, it missed measured formation enthalpies by 0.08 eV per atom and volumes by 2% on average. Its competing phases and elements may have used any of our builds. Put on one zero, their energies agreed within 0.13 meV per atom in nine of ten, but about one magnetic run in fifty ended in another state."}, "notes": ["A learned potential took the relaxation's first steps, and DFT finished it. No distortion of lower symmetry was looked for, except any that an order of spins or orbitals brings, so the crystal may be unstable against one.", "The hull is built from a list of measured and predicted phases of these elements, in the same method. Most of those were relaxed by a learned potential and then loosely by DFT, which in a few left the potential's cell as it was.", "In our tests the cohesive energies of 22 transition metals missed by 0.4 eV per atom on average, and a compound carries its elements' errors in proportion.", "The states at the Fermi level are averaged over about 0.1 eV.", "The formation energy is relative to ω-Zr (lower in r²SCAN than its usual form), ferromagnetic fcc Co (lower in r²SCAN than its usual form) and fcc Al.", "Our list of phases has no other structure of this formula, so none was compared.", "r²SCAN puts the magnetic metals Cr, Fe and Co too low in energy beside many of their compounds, so one that has been made can seem unstable, most of all where that element is among its competing phases. In our tests, the formation energies of CoSb, Co₂P, Zr₂Co, HfCo₂, FeGe, FeSi and Cr₃Si lay about 0.1 to 0.2 eV per atom above measured ones, but those of Pt's alloys with Cr or Fe (CrPt₃, FePt, FePt₃ and Fe₃Pt) lay about as far below.", "r²SCAN can give a metal moments that are too large, or that the real one lacks, and can choose the wrong order."], "structure": {"cell": {"a": 6.694, "c": 5.284}, "sites": [["Zr", "8j", 0.3403, 0.8403, 0.25], ["Co", "2a", 0, 0, 0], ["Al", "2b", 0, 0, 0.5]], "relaxed_in": "r²SCAN", "before_relaxation": {"source": "a calculated one from the Alexandria database", "space_group": "I422", "cell": {"a": 6.749, "c": 5.165}, "sites": [["Zr", "8j", 0.3409, 0.8409, 0.25], ["Co", "2a", 0, 0, 0], ["Al", "2b", 0, 0, 0.5]]}}, "values": {"formation_energy_eV_per_atom": -0.194, "energy_above_hull_meV_per_atom": 118, "cohesive_energy_eV_per_atom": 5.37, "band_gap_eV": 0.0, "states_at_fermi_level_per_eV_per_atom": 0.94, "unenhanced_sommerfeld_coefficient_mJ_per_K2_per_mol_of_atoms": 2.21, "density_g_per_cm3": 6.32, "volume_Å3_per_atom": 19.73, "magnetic_order": "ferromagnetic", "kind_of_order_is_decided_in_this_method": true, "net_moment_μB_per_formula_unit": 0.34, "dimensions_of_bonding": 3, "is_polar": false, "nearest_neighbours_Å": {"Co–Al": 2.64, "Zr–Co": 2.84}, "neighbours": {"Zr": "2 Co at 2.84 Å, 2 Al at 2.84 Å and 11 Zr at 3.02 to 3.56 Å", "Co": "2 Al at 2.64 Å and 8 Zr at 2.84 Å", "Al": "2 Co at 2.64 Å and 8 Zr at 2.84 Å"}, "lowest_mixture_of_other_formulas": [{"formula": "Zr3Al", "space_group": "Pm-3m", "share_of_atoms": 0.667, "formation_energy_eV_per_atom": -0.309, "structure_is_from": "the Materials Project"}, {"formula": "ZrCo", "space_group": "Pm-3m", "share_of_atoms": 0.333, "formation_energy_eV_per_atom": -0.318, "structure_is_from": "the Materials Project"}], "energy_above_that_mixture_meV_per_atom": 118}, "run_times": {"relaxation_and_ground_state": ["The learned potential PET-OMat, first guess at the structure, which DFT may not use (6 atoms): 11 s on 4 vCPUs (AMD EPYC).", "r²SCAN single point, 6 runs: from 11 s (6 atoms, 256 k-points, light settings) to 60 s (6 atoms, 720 k-points, spin-polarised) on 4 vCPUs (Intel Xeon), summing to 3.4 min.", "r²SCAN single point, 7 runs (spin-polarised): from 21 s (12 atoms, 128 k-points, light settings) to 5.4 min (24 atoms, 432 k-points) on 16 vCPUs (Intel Xeon), summing to 9.1 min.", "r²SCAN relaxation, 3 runs (spin-polarised): from 21 s (6 atoms, 320 k-points, 6 steps) to 8.9 min (24 atoms, 432 k-points, 8 steps) on 16 vCPUs (Intel Xeon), summing to 9.7 min.", "r²SCAN single point with band energies (6 atoms, 12×12×12 k-mesh, bands at 216 k-points, spin-polarised): 33 s on 16 vCPUs (Intel Xeon).", "Together these used 5.4 vCPU-hours."]}}